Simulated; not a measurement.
{"material": "amorphous SiO₂/largely crystalline HfO₂ with an oxide layer of 75% Th and 25% B", "family": "dipole layers between amorphous silica and largely crystalline hafnia", "design": {"dopant": "B", "codopant": "Th", "share": 75}, "added_cations_1e14_per_cm2": {"B": 1.81, "Th": 5.44}, "method": "Learned potentials made this structure. NEP89 quenched the two films, and PET-MAD relaxed them, and then, with every mass set to 25 u, melted the middle of the stack at 5000 K, held it at 3200 K for 4.5 ps, cooled it to 1400 K in 9 ps and then to 100 K, and relaxed it. r²SCAN at 500 eV (PAW, Γ point, dipole correction) then relaxed it for up to 12 steps, towards 0.12 eV/Å. Atoms tagged 0 stayed where the potentials put them, and those tagged 2 moved as one body. The undoped stacks' and crystalline oxides' values were calculated beforehand in the DFT code, with the same PAW files. A threshold shift is the vacuum step of a blank, which is the same stack with a layer of HfO₂, less this stack's.", "check_against_measurements": "This method missed its check: for six elements, differences between mean shifts were 0.32 V off, where 0.25 was allowed and predicting no change gives 0.44. That supports a large change's direction, and not its size. The other quantities are unchecked. No measured shift was compared for B. No measured shift was compared for Th.", "limits": "There is no silicon channel, gate metal or fixed charge, and the layer was put at the interface by hand. The potentials have no explicit long-range electrostatics. PET-MAD's energies favour large dipoles more than r²SCAN's do, so it probably exaggerates differences between layers. The slab's free faces can set its gap. The melt's height is fixed by an assumed volume for each oxide, which the added thickness mostly repeats.", "note": "This is one small glass. Its step scatters from glass to glass by 0.6 to 1.2 V, depending on the layer, so only the mean of many is a prediction. A state's shares are as the DFT code divides it among the atoms, and another division would give other shares.", "zero_of_the_shifts": "The blank only adds HfO₂ to HfO₂, which should shift nothing, yet its vacuum step lies 0.26 ± 0.05 V from that of the stack with no layer, for an unknown cause. So the zero of these shifts is unsure by about that much, and those from the blank were mostly more negative than the measured ones.", "threshold_shift_of_all_cells_V": {"mean": -0.376, "standard_error": 0.064, "cells": 128, "mean_from_the_stack_with_no_layer": -0.111}, "r2SCAN": {"vacuum_step_hafnia_less_silica_eV": -1.369, "slab_gap_eV": 4.394, "highest_filled_state_shares": {"Si": 0.0, "O": 0.93, "Hf": 0.03, "Th": 0.03, "B": 0.0}, "lowest_empty_state_shares": {"Si": 0.0, "O": 0.41, "Hf": 0.57, "Th": 0.01, "B": 0.0}, "threshold_shift_V": -0.497, "largest_force_left_eV_per_angstrom": 0.265, "dopants": {"B": {"effective_coordination_number": 2.96, "oxygen_bond_angstrom": 1.369, "share_of_its_oxygens_on_Si": 0.17, "share_of_its_oxygens_on_Hf": 0.83}, "Th": {"effective_coordination_number": 6.26, "oxygen_bond_angstrom": 2.378, "share_of_its_oxygens_on_Si": 0.37, "share_of_its_oxygens_on_Hf": 0.67}}, "Si_O_Si_bridges": 42, "oxygens_on_one_Si": 12, "O_O_bonds": 0}, "structure_from_the_learned_potentials": {"cell_angstrom": [10.5, 10.5, 30.0], "elements": "Si O O O O Si O Si O O O O O O O O Si O O O O Si Si O Si Si Si Si O O O O O O O O O Si O O O Si Si O O O Si O Si Si Si Si O O Si O O O O O O O Si Si O O Si Si O Si O O O O O O O Hf O O O O O O Hf Hf Hf Hf Hf Hf Hf O O Hf Hf Hf Hf Hf Hf Hf Hf Hf Hf O O O O O Hf O O O Hf O O Hf O O O O O O O O O O O O O Hf O O Hf O O O O O Hf O O O O O O O Th Th O O O O O O Th Th B O Th O O O Th O O O B", "tags": "00000110011001011111111110001000100000011011111001110100100101001111111022111212111212111222212111111221221221112122111222122212221122221112211211111111111111111111111", "positions_angstrom": [[9.438, 1.567, 7.622], [3.667, 6.087, 7.782], [10.252, 8.343, 6.002], [7.912, 2.169, 7.775], [0.241, 3.894, 8.903], [0.82, 6.912, 11.869], [6.977, 2.693, 11.699], [0.986, 3.529, 7.53], [6.335, 0.138, 7.537], [6.916, 5.333, 11.505], [4.536, 9.096, 12.203], [3.45, 8.221, 9.305], [4.907, 9.695, 5.645], [0.067, 1.972, 14.43], [9.073, 8.654, 8.501], [3.07, 4.743, 14.902], [3.477, 3.283, 14.291], [4.771, 1.261, 11.604], [0.851, 5.496, 11.007], [5.995, 0.33, 13.722], [2.299, 7.491, 12.292], [5.383, 5.472, 11.03], [5.576, 2.48, 10.874], [10.37, 6.711, 13.175], [10.186, 4.949, 9.991], [6.342, 1.71, 7.892], [2.511, 9.424, 8.715], [1.383, 8.343, 6.205], [6.867, 10.127, 11.41], [2.467, 2.821, 7.652], [5.47, 8.047, 7.585], [5.261, 2.635, 7.076], [4.831, 3.942, 10.802], [9.355, 0.16, 6.842], [1.267, 4.969, 6.856], [10.402, 2.577, 6.766], [9.43, 6.233, 9.242], [3.481, 10.419, 6.057], [10.253, 1.352, 9.016], [1.655, 10.274, 9.835], [5.336, 6.397, 9.713], [2.72, 5.62, 6.535], [10.45, 2.684, 15.969], [9.124, 4.112, 10.896], [5.908, 1.942, 9.416], [4.594, 6.277, 12.216], [1.159, 1.523, 13.188], [7.583, 8.795, 6.256], [6.082, 9.27, 6.721], [5.5, 10.434, 12.225], [3.844, 7.692, 12.717], [9.397, 7.747, 9.805], [2.229, 6.995, 5.771], [0.267, 7.934, 10.697], [9.071, 9.065, 6.913], [2.196, 9.582, 5.486], [0.734, 1.594, 11.602], [1.453, 8.596, 7.811], [3.56, 4.339, 5.869], [8.242, 8.05, 10.907], [3.37, 10.364, 7.697], [8.632, 9.357, 13.292], [4.518, 7.212, 8.594], [3.714, 2.834, 6.555], [2.181, 7.863, 16.658], [8.198, 4.067, 13.449], [8.34, 9.477, 11.701], [7.857, 4.064, 11.878], [4.009, 8.196, 18.935], [0.313, 0.604, 10.35], [1.246, 10.475, 13.633], [3.457, 1.497, 5.626], [0.333, 9.787, 22.487], [3.837, 2.013, 22.695], [7.549, 5.999, 17.132], [3.55, 5.666, 18.916], [5.551, 3.156, 20.742], [7.336, 0.54, 24.076], [2.061, 8.91, 20.819], [7.332, 9.786, 22.489], [5.451, 8.484, 16.948], [5.551, 8.585, 20.956], [8.855, 5.552, 19.867], [5.584, 6.947, 24.507], [5.645, 2.054, 18.708], [3.835, 0.539, 24.074], [7.26, 4.433, 20.283], [7.301, 9.433, 20.316], [1.938, 1.84, 18.132], [2.084, 8.378, 22.972], [9.084, 3.131, 22.991], [9.082, 4.505, 24.46], [2.085, 1.69, 24.511], [5.413, 6.787, 18.464], [5.584, 8.377, 22.971], [9.432, 2.0, 19.126], [3.92, 9.617, 20.328], [3.486, 9.189, 17.174], [5.034, 5.694, 14.755], [3.932, 4.385, 20.323], [0.232, 9.68, 20.262], [7.333, 5.797, 24.086], [3.833, 5.798, 24.085], [3.662, 2.839, 18.76], [9.083, 6.946, 24.506], [5.582, 9.752, 24.438], [6.156, 4.486, 18.243], [2.082, 4.505, 24.46], [5.585, 3.129, 22.992], [4.201, 7.566, 14.292], [5.716, 5.766, 20.331], [0.457, 3.376, 18.821], [0.334, 5.796, 24.084], [9.212, 3.226, 20.85], [3.832, 4.537, 22.506], [0.335, 0.54, 24.075], [4.6, 6.077, 16.647], [0.821, 1.026, 19.629], [4.994, 3.704, 13.792], [0.333, 4.538, 22.505], [5.584, 4.505, 24.46], [7.334, 4.539, 22.505], [9.125, 8.46, 20.834], [0.334, 2.015, 22.696], [9.087, 9.75, 24.439], [2.083, 6.946, 24.505], [10.437, 6.038, 16.44], [3.834, 7.261, 22.69], [0.333, 7.26, 22.688], [9.084, 8.376, 22.972], [8.126, 0.419, 15.43], [7.556, 2.689, 19.038], [2.086, 3.129, 22.991], [9.085, 1.689, 24.513], [7.334, 7.26, 22.689], [7.336, 2.015, 22.697], [0.05, 9.002, 18.438], [2.094, 3.772, 20.887], [0.277, 4.663, 20.333], [5.587, 1.69, 24.514], [2.085, 9.752, 24.44], [3.227, 0.167, 18.692], [8.813, 0.302, 19.918], [3.829, 9.786, 22.487], [5.767, 0.323, 19.713], [1.402, 3.254, 16.463], [8.915, 5.898, 14.807], [6.548, 8.999, 15.16], [10.225, 1.468, 17.107], [3.841, 2.067, 15.324], [6.47, 4.391, 15.824], [4.236, 10.227, 15.547], [6.773, 6.793, 14.449], [7.168, 8.008, 18.933], [9.355, 7.177, 18.233], [10.06, 9.938, 15.095], [6.761, 4.89, 17.078], [9.109, 3.565, 15.873], [6.909, 2.298, 14.9], [8.814, 8.23, 15.841], [6.083, 1.69, 16.851], [9.526, 10.312, 10.951], [2.132, 5.679, 17.075], [0.824, 6.116, 19.094], [2.376, 2.605, 13.309], [2.291, 0.585, 16.431], [3.446, 0.811, 15.679]]}, "structure_after_r2SCAN": {"cell_angstrom": [10.5, 10.5, 30.0], "elements": "Si O O O O Si O Si O O O O O O O O Si O O O O Si Si O Si Si Si Si O O O O O O O O O Si O O O Si Si O O O Si O Si Si Si Si O O Si O O O O O O O Si Si O O Si Si O Si O O O O O O O Hf O O O O O O Hf Hf Hf Hf Hf Hf Hf O O Hf Hf Hf Hf Hf Hf Hf Hf Hf Hf O O O O O Hf O O O Hf O O Hf O O O O O O O O O O O O O Hf O O Hf O O O O O Hf O O O O O O O Th Th O O O O O O Th Th B O Th O O O Th O O O B", "tags": "00000110011001011111111110001000100000011011111001110100100101001111111022111212111212111222212111111221221221112122111222122212221122221112211211111111111111111111111", "positions_angstrom": [[9.438, 1.567, 7.622], [3.667, 6.087, 7.782], [10.252, 8.343, 6.002], [7.912, 2.169, 7.775], [0.241, 3.894, 8.903], [0.883, 6.933, 11.767], [6.974, 2.721, 11.661], [0.986, 3.529, 7.53], [6.335, 0.138, 7.537], [6.951, 5.346, 11.424], [4.573, 9.157, 12.154], [3.45, 8.221, 9.305], [4.907, 9.695, 5.645], [0.1, 2.214, 14.249], [9.073, 8.654, 8.501], [3.104, 4.888, 14.658], [3.505, 3.379, 14.18], [4.733, 1.31, 11.556], [0.912, 5.516, 10.919], [6.136, 0.456, 13.567], [2.354, 7.536, 12.132], [5.412, 5.498, 10.989], [5.554, 2.52, 10.847], [10.474, 6.691, 13.082], [10.211, 4.967, 9.958], [6.342, 1.71, 7.892], [2.511, 9.424, 8.715], [1.383, 8.343, 6.205], [6.828, 10.173, 11.216], [2.467, 2.821, 7.652], [5.47, 8.047, 7.585], [5.261, 2.635, 7.076], [4.828, 3.986, 10.764], [9.355, 0.16, 6.842], [1.267, 4.969, 6.856], [10.402, 2.577, 6.766], [9.43, 6.233, 9.242], [3.481, 10.419, 6.057], [10.253, 1.352, 9.016], [1.653, 10.264, 9.828], [5.371, 6.412, 9.679], [2.72, 5.62, 6.535], [10.5, 2.89, 15.759], [9.156, 4.091, 10.819], [5.899, 1.964, 9.403], [4.664, 6.329, 12.185], [1.177, 1.57, 13.129], [7.583, 8.795, 6.256], [6.082, 9.27, 6.721], [5.523, 10.501, 12.128], [3.864, 7.76, 12.642], [9.388, 7.743, 9.784], [2.229, 6.995, 5.771], [0.261, 7.956, 10.647], [9.071, 9.065, 6.913], [2.196, 9.582, 5.486], [0.737, 1.582, 11.558], [1.453, 8.596, 7.811], [3.56, 4.339, 5.869], [8.191, 8.026, 10.825], [3.37, 10.364, 7.697], [8.414, 9.228, 13.174], [4.518, 7.212, 8.594], [3.714, 2.834, 6.555], [2.146, 8.138, 16.359], [8.296, 4.124, 13.317], [8.259, 9.463, 11.602], [7.886, 4.078, 11.772], [4.082, 8.442, 18.581], [0.297, 0.578, 10.338], [1.231, 10.562, 13.704], [3.457, 1.497, 5.626], [0.48, 9.947, 22.11], [3.984, 2.173, 22.318], [7.371, 6.102, 17.17], [3.619, 5.943, 18.658], [5.686, 3.33, 20.436], [7.483, 0.701, 23.699], [2.216, 9.112, 20.431], [7.479, 9.946, 22.112], [5.474, 8.66, 16.577], [5.694, 8.736, 20.573], [8.975, 5.685, 19.595], [5.731, 7.108, 24.13], [5.701, 2.181, 18.319], [3.982, 0.699, 23.697], [7.373, 4.513, 19.902], [7.437, 9.674, 19.981], [2.09, 2.094, 17.851], [2.231, 8.538, 22.594], [9.232, 3.291, 22.614], [9.23, 4.665, 24.083], [2.232, 1.851, 24.134], [5.502, 7.058, 18.127], [5.732, 8.538, 22.594], [9.574, 2.15, 18.885], [4.105, 9.846, 19.952], [3.587, 9.38, 16.795], [5.118, 5.791, 14.527], [4.071, 4.576, 19.941], [0.391, 9.834, 19.88], [7.48, 5.957, 23.709], [3.981, 5.958, 23.708], [3.76, 3.089, 18.46], [9.23, 7.106, 24.129], [5.73, 9.912, 24.061], [6.118, 4.273, 17.933], [2.229, 4.665, 24.083], [5.732, 3.289, 22.615], [4.146, 7.601, 14.208], [5.941, 5.936, 19.86], [0.589, 3.544, 18.548], [0.481, 5.957, 23.707], [9.342, 3.396, 20.517], [3.979, 4.697, 22.129], [0.482, 0.701, 23.697], [4.681, 6.173, 16.423], [1.037, 1.156, 19.291], [5.042, 3.702, 13.693], [0.48, 4.699, 22.128], [5.731, 4.666, 24.083], [7.482, 4.699, 22.128], [9.296, 8.571, 20.412], [0.482, 2.176, 22.319], [9.234, 9.91, 24.062], [2.23, 7.107, 24.128], [10.474, 6.14, 16.271], [3.981, 7.421, 22.312], [0.48, 7.42, 22.311], [9.232, 8.536, 22.594], [8.386, 0.496, 15.293], [7.692, 2.706, 18.713], [2.233, 3.29, 22.614], [9.232, 1.85, 24.136], [7.481, 7.42, 22.311], [7.483, 2.175, 22.32], [0.057, 9.315, 17.945], [2.239, 3.955, 20.535], [0.412, 4.857, 20.011], [5.734, 1.85, 24.136], [2.232, 9.912, 24.063], [3.573, 0.483, 18.283], [9.039, 0.486, 19.776], [3.976, 9.946, 22.109], [5.954, 0.527, 19.486], [1.433, 3.484, 16.231], [8.959, 6.005, 14.622], [6.892, 9.156, 14.929], [10.301, 1.654, 16.885], [3.666, 2.316, 15.422], [6.615, 4.524, 15.577], [4.081, 10.463, 15.125], [6.855, 6.891, 14.278], [7.295, 8.359, 18.511], [9.359, 7.321, 18.035], [10.433, 10.056, 15.537], [6.712, 4.919, 16.888], [9.139, 3.73, 15.742], [7.14, 2.381, 14.674], [8.938, 8.283, 15.76], [6.155, 1.695, 16.516], [9.503, 10.295, 10.935], [2.186, 5.91, 16.781], [0.905, 6.362, 18.821], [2.47, 2.585, 13.202], [2.165, 0.681, 16.236], [3.318, 0.996, 15.46]]}, "run_times": ["melt and quench of 2 cells with the learned potential PET-MAD, 64 runs (167 atoms): 2,367 to 5,486 s each on 4 vCPUs (AMD EPYC, Intel Xeon).", "r²SCAN relaxation, 128 runs (167 atoms): 151 to 1,305 s each on 16 vCPUs (AMD EPYC, Intel Xeon).", "HSE06 single point, 4 runs (167 atoms): 779 to 1,494 s each on 16 vCPUs (AMD EPYC, Intel Xeon)."]}